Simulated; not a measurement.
{"formula": "Li2TcO3", "space_group": "C2/c", "property": "refractive index and optical absorption", "method": {"name": "r²SCAN by independent particles, moved to HSE06's gap, without excitons, local fields, phonons or spin–orbit coupling", "program": "dft", "known_error": "We have no test on magnets, and in our tests on 54 other crystals with direct gaps over 1.2 eV, it missed the refractive index measured below the gap by 3% on average."}, "notes": ["In a magnet one shift for all transitions is crude, and those within an ion's own shell, which colour many such crystals, are missing.", "The onsets share the error of HSE06's gap. In our one test on a magnet of a 4d or 5d metal HSE06's gap was about 2 eV wider than the measured one, and in 44 magnetic insulators of 3d metals it missed by 0.7 eV on average.", "The remaining notes are on the crystal's structure and ground state.", "r²SCAN can choose the wrong magnetic order, or give one to a crystal that really has none."], "caution": "The crystal's structure or ground state is in some doubt; see the notes after the results.", "values": {"refractive_index_at_long_wavelengths": 2.34, "electronic_permittivity": 5.5, "refractive_index_at_589_nm": 2.48, "refractive_index_at_589_nm_by_polarisation": {"perpendicular to the ab plane": 2.17, "along a": 2.36, "along b": 2.85}, "birefringence_at_long_wavelengths": 0.523, "birefringence_at_589_nm": 0.681, "abbe_number": 12, "onset_of_direct_absorption_at_1_per_μm_eV": 3.15, "onset_above_band_gap_eV": 0.09, "onset_of_direct_absorption_at_10_per_μm_eV": 3.26, "direct_absorption_at_589_nm_per_μm": 0, "efficiency_of_an_ideal_solar_cell_0.5_μm_thick_by_direct_absorption_percent": 3.0}, "structure": {"cell": {"a": 5.153, "b": 8.43, "c": 9.939, "beta": 99.67}, "sites": [["Li", "4c", 0.25, 0.25, 0], ["Li", "4e", 0, 0.584, 0.25], ["Li", "8f", 0.2295, 0.4182, 0.4949], ["Tc", "4e", 0, 0.2323, 0.25], ["Tc", "4e", 0, 0.9335, 0.25], ["O", "8f", 0.1247, 0.0836, 0.1193], ["O", "8f", 0.1369, 0.4107, 0.1373], ["O", "8f", 0.1386, 0.244, 0.6379]], "relaxed_in": "r²SCAN", "starting_structure": "a calculated one from the Materials Project"}, "ground_state": {"method": "r²SCAN", "program": "dft", "energy_above_hull_meV_per_atom": 10, "magnetic_order": "antiferromagnetic"}, "notes_on_the_results": {"notes": ["Every transition is moved up by 1.35 eV, which makes the least direct gap 3.14 eV, as in HSE06. The band gap in HSE06 is 3.06 eV, and without phonons nothing is absorbed between the two.", "The transition across r²SCAN's least direct gap is weak: its Kane energy 2|p|²/m is 0.08 eV, as a mean over polarisations. That is summed over the 3 transitions within about 0.03 eV of the lowest. The first transition at that point whose mean Kane energy is 1 eV or more lies 2.15 eV higher.", "The polarisations' onsets lie close together: their spread, from where one reaches 1 per μm to where all do, is 0.07 eV.", "Up to 10 eV, the mean ε₂, smoothed by 0.1 eV, has peaks of 4.7 at 3.6 eV, 3.3 at 4.3 eV, 5.3 at 5.3 eV and 9.2 at 8.5 eV.", "Sunlight (AM1.5G) offers 1.6 mA/cm² above the band gap of 3.06 eV, of which a film 500 nm thick on a mirror, with no reflection at its front, absorbs 1.2 by direct transitions. With only the radiative loss of a perfect absorber with that gap, a film's efficiency would be 3.0%.", "The remaining notes are on the crystal's structure and ground state.", "The crystal lies 10 meV per atom above another structure of this formula, one from our own calculations in space group C2/m.", "Without a U, the gap in r²SCAN of a compound with moments on an open d shell can be several times too narrow."]}, "run_times": {"this_property": ["HSE06 single point with band energies (48 atoms, 16 k-points, bands at 4 k-points, spin-polarised): 82 s on 16 vCPUs (AMD EPYC).", "r²SCAN single point with independent-particle optics (48 atoms, 96 k-points, 305 bands, k·p interpolation between the k-points, spin-polarised): 5.4 min on 16 vCPUs (Intel Xeon).", "r²SCAN single point with independent-particle optics (48 atoms, 96 k-points, 1 k-point for the optics, 101 empty bands, spin-polarised): 1.7 min on 16 vCPUs (Intel Xeon).", "Together these used 2.3 vCPU-hours."]}}